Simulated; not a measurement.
{"formula": "Ba4Ir3O10", "space_group": "Cmce", "property": "surface energy and work function", "of": {"face": "(0 2 1)", "terminations": ["Ir, with BaO at 0.39 Å beneath it as cut", "BaO, with Ba at 0.23 Å beneath it as cut"]}, "method": {"name": "r²SCAN on a slab", "program": "dft", "known_error": "In our r²SCAN tests on four faces of Fe and Ni, work functions were 0.25 to 1.0 eV too low, and Fe's mean surface energy matched measurement; other magnets' are untested."}, "notes": ["The slab was started in the crystal's magnetic order, and no other was tried at the face.", "The surface stress is rough: in our test on one face of a metal, it went from 0.8 to 1.9 N/m with the mesh and the thickness.", "The cut breaks 18.7 Ba–O (2.56 to 2.97 Å), 3.5 Ir–O (2.04 Å) and 1.2 Ir–Ir (2.54 Å) bonds per nm², for the two new faces together.", "The slab's two sides differ, so its energy and stress are their means, and any pair of numbers is in the order of the terminations.", "The slab is bare and stoichiometric. A learned potential (PET-OMat) chose its cut and starting positions, from which r²SCAN relaxed it, with its middle held. A reconstruction may have been missed, and no other thickness was tried.", "The values leave out spin–orbit coupling.", "The remaining notes are on the crystal's structure and ground state.", "Without a U, r²SCAN can turn an insulating oxide or halide with moments into a metal.", "r²SCAN can give a metal moments that are too large, or that the real one lacks, and can choose the wrong order."], "caution": "The crystal's structure or ground state is in some doubt; see the notes after the results.", "values": {"mean_surface_energy_J_per_m2": 1.07, "work_function_eV": [3.21, 2.57], "mean_tensile_surface_stress_averaged_over_directions_N_per_m": 1.0, "outer_atoms_move_out_from_slab_middle_A": [{"Ir": 0.37}, {"O": -0.19, "Ba": -0.28}]}, "structure": {"cell": {"a": 5.775, "b": 13.263, "c": 13.262}, "sites": [["Ba", "8f", 0, 0.0393, 0.3606], ["Ba", "8f", 0, 0.2425, 0.1196], ["Ir", "4a", 0, 0, 0], ["Ir", "8f", 0, 0.121, 0.8514], ["O", "8e", 0.25, 0.3925, 0.25], ["O", "8f", 0, 0.0392, 0.1484], ["O", "8f", 0, 0.2309, 0.3391], ["O", "16g", 0.2292, 0.1125, 0.9671]], "relaxed_in": "r²SCAN", "starting_structure": "a measured one from the Crystallography Open Database", "slab": {"atoms": 68, "thickness_A": 11.9, "surface_cell": {"a": 5.78, "b": 15.11, "gamma": 79.0}}}, "ground_state": {"method": "r²SCAN", "program": "dft", "energy_above_hull_meV_per_atom": 0, "magnetic_order": "ferromagnetic", "kind_of_order_is_decided_in_this_method": false}, "notes_on_the_results": {"notes": ["Another cut of this face gives 1.02 J/m², as the mean of its two sides.", "The remaining notes are on the crystal's structure and ground state.", "The magnetic order is undecided, since the lowest states are too close to rank with confidence.", "Spin–orbit coupling takes the ground state's density of states at the Fermi level from 0.07 to 0.32 per eV per atom.", "Spin–orbit coupling takes the ground state's largest spin moment from 0.21 to 0.11 μB."]}, "run_times": {"this_property": ["The learned potential PET-OMat, first guess at the structure, which DFT may not use (34 atoms): 9 s on 4 vCPUs (AMD EPYC).", "The learned potential PET-OMat, screening and relaxations of candidate slabs, 4 runs: from 2.0 min (at most 96 atoms, 1 face) to 12 min (at most 200 atoms, 12 faces) on 16 vCPUs, summing to 20 min.", "r²SCAN relaxation in a fixed cell, 3 runs (spin-polarised, cell with vacuum): from 14 min (68 atoms, 21 k-points, 5 steps) to 60 min (68 atoms, 21 k-points, 10 steps) on 16 vCPUs (AMD EPYC), summing to 87 min.", "r²SCAN relaxation in a fixed cell (68 atoms, 21 k-points, spin-polarised, cell with vacuum, 22 steps): 6.2 h on 32 vCPUs (AMD EPYC).", "r²SCAN single point, 5 runs (spin-polarised): from 5.3 min (34 atoms, 500 k-points) to 30 min (34 atoms, 440 k-points) on 16 vCPUs, summing to 68 min.", "r²SCAN single point, 2 runs (68 atoms, 40 k-points, spin-polarised, cell with vacuum): 17 to 20 min each on 32 vCPUs (AMD EPYC).", "r²SCAN single point with band energies (34 atoms, 80 k-points, bands at 29 k-points, spin-polarised, cell with vacuum): 6.1 min on 16 vCPUs (AMD EPYC).", "r²SCAN relaxation in a fixed cell, with its SCF unconverged (68 atoms, 21 k-points, spin-polarised, cell with vacuum, 13 steps): 3.6 h on 16 vCPUs (AMD EPYC).", "Together these used 326 vCPU-hours.", "These runs were for 4 cuts of its faces together."]}}